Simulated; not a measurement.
{"formula": "Mn2Pt9Bi", "space_group": "P4/mmm", "property": "Bader charges", "method": {"name": "r²SCAN, with Bader's analysis of the density", "program": "our DFT code", "known_error": "In our tests on over 100 crystals, our DFT code's and VASP's mean charges of an element differed by 0.01 e in the median, and by about 0.3 e at most, in perchlorates, where our DFT code's match a calculation with all the electrons."}, "notes": ["Sites are numbered by element in the order of the structure's list, and are given only where an element's atoms differ by 0.05 e or more.", "A Bader charge is not an oxidation state: in a salt it's usually smaller, and in an alloy it also counts how the atoms share the space.", "Our own script averages the atoms' charges, and gives any maximum of the density on a bond between two like atoms of a non-metal or metalloid to those atoms.", "Electrons between the atoms, as in an electride, count as an atom's unless the density has a maximum there.", "The values leave out spin–orbit coupling.", "The remaining notes are on the crystal's structure and ground state.", "r²SCAN can give a metal moments that are too large, or that the real one lacks, and can choose the wrong order."], "caution": "The crystal's structure or ground state is in some doubt; see the notes after the results.", "values": {"mean_charges_e": {"Mn": 1.13, "Pt": -0.37, "Bi": 1.04}, "charges_of_unlike_sites_e": {"Pt1": -0.45, "Pt2": -0.39, "Pt3": -0.32, "Pt4": -0.36}, "mean_basin_volumes_Å3": {"Mn": 9.6, "Pt": 17.2, "Bi": 16.5}}, "structure": {"cell": {"a": 3.966, "c": 12.112}, "sites": [["Mn", "2g", 0, 0, 0.3424], ["Pt", "1c", 0.5, 0.5, 0], ["Pt", "2e", 0, 0.5, 0.5], ["Pt", "2h", 0.5, 0.5, 0.3404], ["Pt", "4i", 0, 0.5, 0.1827], ["Bi", "1a", 0, 0, 0]], "relaxed_in": "r²SCAN", "starting_structure": "a calculated one from the Alexandria database"}, "ground_state": {"method": "r²SCAN", "program": "our DFT code", "energy_above_hull_meV_per_atom": 46, "magnetic_order": "ferromagnetic", "kind_of_order_is_decided_in_this_method": false}, "notes_on_the_results": {"notes": ["The remaining notes are on the crystal's structure and ground state.", "The magnetic order is undecided, since the lowest states are too close to rank with confidence."]}, "run_times": {"this_property": ["Our DFT code, r²SCAN single point with Bader charges (12 atoms, 484 k-points, spin-polarised): 66 s on 16 vCPUs (Intel Xeon)."]}}